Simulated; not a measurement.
{"formula": "BaCuSF", "space_group": "P4/nmm", "property": "relaxed structure and ground state", "method": {"name": "BEEF-vdW", "program": "VASP 6.6.1", "in_general": "The crystal is relaxed with density functional theory in VASP, a plane-wave PAW code, using BEEF-vdW, a nonlocal van der Waals functional that was trained on molecules, solids and surfaces, with spin. DFT starts from a learned potential's guess (PET-MAD or PET-OMat) where that lies near the starting structure, and from the starting structure too where the guess goes far. A few collinear magnetic orders are tried wherever a moment survives, and the relaxation keeps the starting symmetry unless such an order lowers it. All this is at 0 K, for perfectly ordered crystals, without zero-point energy, spin–orbit coupling or a Hubbard U. VASP gives the energies, forces and stresses, and our own optimiser moves the atoms and the cell, with the stress corrected for the finite cutoff."}, "values": {"volume_Å3_per_atom": 19.84, "density_g_per_cm3": 5.27, "formation_energy_eV_per_atom": -2.135, "band_gap_eV": 1.81, "least_direct_gap_eV": 1.81, "magnetic_order": "none"}, "structure": {"origin_choice": 2, "cell": {"a": 4.169, "c": 9.133}, "sites": [["Ba", "2c", 0.25, 0.25, 0.3207], ["Cu", "2a", 0.75, 0.25, 0], ["S", "2c", 0.25, 0.25, 0.8537], ["F", "2b", 0.75, 0.25, 0.5]], "relaxed_in": "BEEF-vdW", "starting_structure": "a calculated one from the Materials Project", "before_relaxation": {"space_group": "P4/nmm", "origin_choice": 2, "cell": {"a": 4.13, "c": 9.106}, "sites": [["Ba", "2c", 0.25, 0.25, 0.3199], ["Cu", "2a", 0.75, 0.25, 0], ["S", "2c", 0.25, 0.25, 0.8565], ["F", "2b", 0.75, 0.25, 0.5]]}}, "notes_on_the_results": {"notes": ["Relaxed BaCuSF: space group P4/nmm, 8 atoms in the primitive cell, 19.84 Å³ per atom, 5.27 g/cm³", "Neighbours: Ba has 4 F at 2.65 Å and 4 S at 3.35 Å. Cu has 4 S at 2.48 Å and 4 Cu at 2.95 Å [CuS₄ tetrahedron, angles 107 to 115°]. S has 4 Cu at 2.48 Å and 4 Ba at 3.35 Å. F has 4 Ba at 2.65 Å. The shortest Ba–Cu distance is 3.59 Å.", "Formation energy: −2.135 eV per atom, from bcc Ba (space group Im-3m), fcc Cu (space group Fm-3m), orthorhombic S₈ (space group Fddd) and F₂ molecules.", "Magnetism: no moments survive from a start with parallel spins.", "Band gap (BEEF-vdW): 1.81 eV, direct, at Γ."]}, "run_times": {"this_calculation": ["VASP, BEEF-vdW single point, 2 runs (8 atoms): 38 s (32 k-points, spin-polarised, light settings) and 60 s (128 k-points) on 16 vCPUs (AMD EPYC).", "The learned potential PET-OMat, finite-difference Hessian to precondition DFT's relaxation (8 atoms): 7 s on 4 vCPUs (AMD EPYC).", "VASP, BEEF-vdW relaxation (8 atoms, 32 k-points, 3 steps): 81 s on 16 vCPUs (Intel Xeon).", "VASP, BEEF-vdW single point with band energies (8 atoms, 64 k-points, bands at 61 k-points): 58 s on 16 vCPUs (Intel Xeon).", "Together these used 64 vCPU-minutes."]}}